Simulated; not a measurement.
{"formula": "Sr2PtRhN2", "space_group": "Pmmm", "property": "plasma frequency and Fermi velocity", "method": {"name": "r²SCAN", "program": "The DFT code and BoltzTraP2 26.3.1", "known_error": "In our tests on 28 metals, its plasma frequencies missed the measured ones by 13% in the median and were mostly too high, most of all in the magnets Fe and FeSn, at 1.7 and 2.6 times the measured."}, "notes": ["BoltzTraP2 interpolated the bands from 800 irreducible k-points. The sums over the Fermi surface are at 300 K, without spin–orbit coupling. The plasma frequency is Drude's, unscreened. All electrons are taken to have one mean free path λ, which isn't calculated. Correlations that make electrons heavier are left out."], "values": {"plasma_frequency_eV": 5.02, "rms_fermi_velocity_1e5_m_per_s": 7.78, "resistivity_times_mean_free_path_1e-16_ohm_m2": 15.4, "lowest_plasma_frequency_eV": 1.13, "highest_plasma_frequency_eV": 6.11, "resistivity_times_mean_free_path_along_best_axis_1e-16_ohm_m2": 10.4, "resistivity_times_mean_free_path_along_worst_axis_1e-16_ohm_m2": 249}, "structure": {"cell": {"a": 3.778, "b": 3.806, "c": 7.761}, "sites": [["Sr", "2q", 0, 0, 0.2545], ["Pt", "1f", 0.5, 0.5, 0], ["Rh", "1h", 0.5, 0.5, 0.5], ["N", "1b", 0.5, 0, 0], ["N", "1g", 0, 0.5, 0.5]], "relaxed_in": "r²SCAN", "starting_structure": "a calculated one from the Open Quantum Materials Database"}, "ground_state": {"method": "r²SCAN", "program": "dft", "energy_above_hull_meV_per_atom": 0, "magnetic_order": "none"}, "notes_on_the_results": {"notes": ["The plasma frequency is 6.11 eV along a, 6.08 along b and 1.13 along c, with a root mean square of 5.02. On their own k-mesh, these sums have 0.30 states per eV and atom at the Fermi level.", "The resistivity times λ is 10.4 × 10⁻¹⁶ Ω m² along b, 10.5 along a and 249 along c, with a harmonic mean of 15.4."]}, "run_times": {"this_property": ["r²SCAN single point with band energies (6 atoms, 384 k-points, bands at 125 k-points): 11 s on 4 vCPUs (AMD EPYC).", "r²SCAN single point with band energies, 4 runs (6 atoms, 384 k-points): from 6 s (bands at 320 k-points) to 10 s (bands at 800 k-points) on 16 vCPUs (AMD EPYC), summing to 33 s.", "BoltzTraP2, band interpolation and Boltzmann transport, 3 runs (6 atoms, 5 bands): from 6 s (125 irreducible k-points) to 9 s (800 irreducible k-points) on 4 vCPUs (Intel Xeon), summing to 21 s.", "Together these used 11 vCPU-minutes."]}}